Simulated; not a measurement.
{"formula": "H6TeO6", "space_group": "P2_1/c", "property": "spin–orbit splittings at the band edges", "method": {"name": "r²SCAN with spin–orbit coupling", "program": "dft", "known_error": "In our tests on 11 semiconductors with no atom heavier than tellurium, r²SCAN's split-off energies were typically 5% under the measured ones (in Carrier and Wei, arXiv:cond-mat/0403409), while its gaps are usually too narrow, and its spin splittings have had only one test against measurement (Sakano et al., arXiv:1205.3005)."}, "notes": ["The bands, and so the gap, were made self-consistent with spin–orbit coupling, with no atom moved.", "The crystal has an inversion, which with time reversal keeps every level twofold, so no band's spins are split.", "Coordinates of k are in the reciprocal axes of the conventional cell.", "The remaining notes are on the crystal's structure and ground state.", "In a crystal of molecules, the gap in r²SCAN+rVV10 was typically 35 to 45% narrower than by G₀W₀ in our tests."], "caution": "The crystal's structure or ground state is in some doubt; see the notes after the results.", "structure": {"cell": {"a": 6.402, "b": 9.21, "c": 8.251, "beta": 99.17}, "sites": [["H", "4e", 0.0432, 0.0729, 0.2956], ["H", "4e", 0.2315, 0.7168, 0.5331], ["H", "4e", 0.2431, 0.2021, 0.4879], ["H", "4e", 0.2911, 0.6688, 0.8044], ["H", "4e", 0.3132, 0.5409, 0.2391], ["H", "4e", 0.355, 0.0931, 0.1235], ["Te", "2a", 0, 0, 0], ["Te", "2d", 0.5, 0, 0.5], ["O", "4e", 0.0779, 0.5556, 0.2936], ["O", "4e", 0.1603, 0.6578, 0.6095], ["O", "4e", 0.2312, 0.097, 0.4585], ["O", "4e", 0.2454, 0.1237, 0.0308], ["O", "4e", 0.3594, 0.6769, 0.9207], ["O", "4e", 0.4611, 0.5523, 0.218]], "relaxed_in": "r²SCAN+rVV10", "starting_structure": "a calculated one from the Materials Project"}, "values": {"r²SCAN_gap_without_the_coupling_eV": 4.22, "r²SCAN_gap_with_the_coupling_eV": 4.23, "valence_top_at": "near k = (0.5, 0.25, 0)", "conduction_bottom_at": "Γ", "valence_spin_splitting_meV": 0, "valence_spin_splitting_coefficient_α_eV_Å": 0, "conduction_spin_splitting_meV": 0, "conduction_spin_splitting_coefficient_α_eV_Å": 0}, "ground_state": {"method": "r²SCAN+rVV10", "program": "dft", "energy_above_hull_meV_per_atom": 0, "magnetic_order": "none"}, "notes_on_the_results": {"notes": ["Without the coupling, neither edge is a threefold level that lies clear of the other bands, so no split-off energy is given.", "The remaining notes are on the crystal's structure and ground state.", "Learned potentials relaxed some other structures of this formula and put them higher, and DFT didn't calculate them, so one may still be lower."]}, "run_times": {"this_property": ["r²SCAN single point, 2 runs (52 atoms): 14 s (24 k-points) and 22 s (80 k-points) on 16 vCPUs (Intel Xeon).", "r²SCAN single point with band energies, 2 runs (52 atoms, 24 k-points): 13 s (bands at 16 k-points) and 22 s (bands at 71 k-points) on 16 vCPUs (Intel Xeon).", "r²SCAN+SOC single point with band energies (52 atoms, 24 k-points, with a search for the band edges over many further k-points): 37 s on 16 vCPUs (Intel Xeon).", "Together these used 29 vCPU-minutes."]}}